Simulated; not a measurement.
{"formula": "BaBiGaO4", "space_group": "P2_1/m", "property": "Bader charges", "method": {"name": "r²SCAN, with Bader's analysis of the density", "program": "our DFT code", "known_error": "In our tests on over 100 crystals, our DFT code's and VASP's mean charges of an element differed by 0.01 e in the median, and by about 0.3 e at most, in perchlorates, where our DFT code's match a calculation with all the electrons."}, "notes": ["Sites are numbered by element in the order of the structure's list, and are given only where an element's atoms differ by 0.05 e or more.", "A Bader charge is not an oxidation state: in a salt it's usually smaller, and in an alloy it also counts how the atoms share the space.", "Our own script averages the atoms' charges, and gives any maximum of the density on a bond between two like atoms of a non-metal or metalloid to those atoms.", "The values leave out spin–orbit coupling.", "The remaining notes are on the crystal's structure and ground state.", "With spin–orbit coupling a gap in r²SCAN is usually too narrow, so it needn't be nearer the real one than the gap without."], "structure": {"cell": {"a": 6.38, "b": 5.848, "c": 7.489, "beta": 115.08}, "sites": [["Ba", "2e", 0.2052, 0.25, 0.4677], ["Bi", "2e", 0.3069, 0.25, 0.0352], ["Ga", "2e", 0.78, 0.25, 0.7963], ["O", "2e", 0.9565, 0.25, 0.6596], ["O", "2e", 0.9906, 0.25, 0.061], ["O", "4f", 0.4229, 0.5044, 0.2578]], "relaxed_in": "r²SCAN", "starting_structure": "a calculated one from the Alexandria database"}, "values": {"mean_charges_e": {"Ba": 1.63, "Bi": 1.79, "Ga": 1.86, "O": -1.32}, "charges_of_unlike_sites_e": {"O1": -1.38, "O2": -1.28, "O3": -1.31}, "mean_basin_volumes_Å3": {"Ba": 25.6, "Bi": 24.1, "Ga": 8.8, "O": 16.8}}, "ground_state": {"method": "r²SCAN", "program": "our DFT code", "energy_above_hull_meV_per_atom": 70, "magnetic_order": "none"}, "notes_on_the_results": {"notes": ["The remaining notes are on the crystal's structure and ground state.", "Without spin–orbit coupling, a wide gap in r²SCAN of an oxide of Bi is typically within about 10% of the measured edge of absorption."]}, "run_times": {"this_property": ["Our DFT code, r²SCAN single point with Bader charges (14 atoms, 160 k-points): 29 s on 4 vCPUs (AMD EPYC)."]}}